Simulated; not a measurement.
{"material": "amorphous Sc₀.₅Si₀.₅O₁.₅N₀.₁₇ on GaN", "family": "amorphous insulators on GaN and silicon carbide", "design": {"channel": "GaN", "host": "Sc", "guest": "Si", "share": 0.5, "nitrogen": 0.1}, "what": "one cell of amorphous Sc₀.₅Si₀.₅O₁.₅N₀.₁₇", "formula": "Sc21N7O63Si21", "method": "Quenched from the melt with the learned potential PET-MAD, which also gave the vibrations, and relaxed with its cell in r²SCAN (our DFT code). The gap with vibrations is from one snapshot, so its difference from the gap at rest is noisy. A gap is at Γ. It passes over one filled level for every 20 anions, and up to as many empty ones that are spread over fewer than ten atoms. The optical permittivity is from r²SCAN in VASP.", "check_against_measurements": {"summary": "Barriers for holes were compared with 18 photoemission values from three groups, mostly of simple oxides on GaN. A change of insulator within one group's values was 0.63 eV off, against 1.03 eV for predicting no change, but among the metal oxides alone it was hardly better than predicting no change. Barriers for electrons failed the same check (1.6 eV off, no better than no change), and oxynitrides, the interface's own dipole and the other properties are unchecked.", "properties": {"barrier for holes": {"bar": "missed, with an error in a change of 0.63 eV, where 0.5 was allowed and predicting no change gives 1.03", "least_change_taken_as_resolved": "0.65 eV"}}, "failed": {"barrier for electrons": "an error in a change of 1.63 eV, against a bar of 0.50 and 1.60 for predicting no change"}}, "known_limit": "Against 12 measured cases on GaN and SiC, ten of this method's conduction edges were within about 0.8 eV, as often high as low. MgO's was about 3 eV too low, and that of an oxide of Al and Ti 1.5 eV too high. So a change in the barrier for electrons between insulators was no better than predicting none.", "caveats": ["By our own rule, a cell is partly crystallised if its cations' strongest Bragg peak is over half a perfect crystal's. Glassy ones have 0.15 to 0.4 of it, and some lie between.", "The hybrid's gaps of these glasses can miss those of real films by about 2 eV either way. Silica's is 9.9 eV against a measured 8.9 (Afanas'ev and Stesmans, 2000), and MgO's barriers on GaN are 2.3 eV for holes and 0.1 for electrons, against a measured 1.2 and 2.8 (Supardan and colleagues, 2019)."], "quench_ps": 14.1, "partly_crystallised": false, "density_g_cm3": 2.974, "optical_permittivity_zz": 3.167, "gap_ev": {"r2scan": 4.532, "hse06": 5.675, "dielectric_dependent_pbe0": 7.073, "dielectric_dependent_pbe0_with_vibrations": 6.81}, "cations": {"Sc": {"anions_around": 5.524, "median_bond_angstrom": 2.115}, "Si": {"anions_around": 4.0, "median_bond_angstrom": 1.639}}, "largest_force_left_ev_angstrom": 0.042, "structure_from_learned_potential": {"lattice_angstrom": [[11.372, 0.0, 0.0], [0.0, 11.372, 0.0], [0.0, 0.0, 11.372]], "sites_fractional": [["O", 0.9105, 0.2089, 0.4377], ["O", 0.1465, 0.2507, 0.817], ["O", 0.8655, 0.7605, 0.1914], ["O", 0.3265, 0.6671, 0.3774], ["Sc", 0.73, 0.8106, 0.2821], ["Sc", 0.1531, 0.8833, 0.249], ["Sc", 0.5802, 0.6858, 0.9334], ["Si", 0.9706, 0.6971, 0.1264], ["O", 0.3887, 0.4451, 0.8882], ["O", 0.1268, 0.0896, 0.6468], ["N", 0.193, 0.546, 0.9449], ["Si", 0.5758, 0.8821, 0.707], ["O", 0.8895, 0.708, 0.5199], ["O", 0.0453, 0.9639, 0.1075], ["O", 0.3252, 0.8278, 0.1746], ["Si", 0.0546, 0.1821, 0.9029], ["Sc", 0.0234, 0.578, 0.8982], ["O", 0.2148, 0.0776, 0.1865], ["N", 0.977, 0.1412, 0.2408], ["Sc", 0.9568, 0.015, 0.711], ["O", 0.1749, 0.9923, 0.3872], ["Sc", 0.5417, 0.3676, 0.9058], ["O", 0.0493, 0.808, 0.3706], ["Sc", 0.2712, 0.3991, 0.0369], ["O", 0.9662, 0.3817, 0.2916], ["O", 0.1478, 0.6485, 0.5306], ["Sc", 0.2888, 0.1227, 0.3536], ["O", 0.1392, 0.2626, 0.3936], ["O", 0.5179, 0.7932, 0.801], ["O", 0.9731, 0.5556, 0.1421], ["O", 0.951, 0.397, 0.7298], ["O", 0.6326, 0.5339, 0.8635], ["O", 0.7178, 0.0261, 0.9925], ["Sc", 0.1794, 0.9476, 0.5502], ["O", 0.2239, 0.3003, 0.6059], ["O", 0.5225, 0.9401, 0.1032], ["N", 0.2998, 0.5765, 0.7056], ["O", 0.7096, 0.2967, 0.5723], ["O", 0.1079, 0.7375, 0.1507], ["Si", 0.0537, 0.4723, 0.2243], ["Si", 0.7463, 0.9234, 0.8949], ["Si", 0.6057, 0.2375, 0.4934], ["O", 0.2035, 0.8245, 0.9343], ["Si", 0.2153, 0.5934, 0.4149], ["O", 0.8376, 0.9089, 0.4022], ["N", 0.5621, 0.1296, 0.5864], ["O", 0.3594, 0.2326, 0.9766], ["O", 0.7061, 0.7998, 0.945], ["Si", 0.6784, 0.4716, 0.7398], ["O", 0.8926, 0.4728, 0.9354], ["Si", 0.4291, 0.0827, 0.6215], ["Sc", 0.6822, 0.1688, 0.722], ["Si", 0.313, 0.5621, 0.8529], ["O", 0.5188, 0.4883, 0.2786], ["O", 0.6613, 0.1963, 0.3645], ["O", 0.1016, 0.1909, 0.0352], ["O", 0.2608, 0.4608, 0.4644], ["Si", 0.0011, 0.2508, 0.3354], ["Sc", 0.9505, 0.5604, 0.613], ["O", 0.3542, 0.5373, 0.1213], ["Si", 0.637, 0.0326, 0.11], ["Si", 0.0786, 0.0999, 0.143], ["O", 0.5449, 0.193, 0.8536], ["Sc", 0.703, 0.6711, 0.5466], ["O", 0.9652, 0.7218, 0.9832], ["O", 0.6875, 0.6725, 0.3751], ["O", 0.718, 0.9918, 0.2199], ["Si", 0.1578, 0.3643, 0.4984], ["O", 0.6653, 0.9725, 0.7798], ["N", 0.8529, 0.1445, 0.6841], ["O", 0.6437, 0.8245, 0.6015], ["Si", 0.8793, 0.3651, 0.8491], ["Sc", 0.5351, 0.2991, 0.2614], ["O", 0.7367, 0.3465, 0.8105], ["O", 0.2311, 0.8127, 0.6787], ["Sc", 0.431, 0.4654, 0.5855], ["O", 0.0303, 0.4174, 0.5254], ["O", 0.5504, 0.4122, 0.7048], ["O", 0.4494, 0.9503, 0.6799], ["Sc", 0.3896, 0.1114, 0.1138], ["Sc", 0.3448, 0.8537, 0.8322], ["Si", 0.9453, 0.8288, 0.4632], ["Sc", 0.8187, 0.0814, 0.3383], ["Sc", 0.5079, 0.6451, 0.3659], ["Sc", 0.2596, 0.6921, 0.0582], ["O", 0.3319, 0.0656, 0.52], ["O", 0.8806, 0.918, 0.849], ["O", 0.0624, 0.6445, 0.733], ["Si", 0.1925, 0.6721, 0.6669], ["Sc", 0.0409, 0.8857, 0.9511], ["O", 0.5614, 0.6381, 0.1011], ["O", 0.4986, 0.3261, 0.4559], ["Si", 0.4084, 0.1466, 0.8698], ["N", 0.7725, 0.5401, 0.6523], ["N", 0.3492, 0.1547, 0.7322], ["O", 0.0009, 0.9067, 0.5726], ["O", 0.5405, 0.3959, 0.0821], ["Sc", 0.8824, 0.2902, 0.5926], ["O", 0.4112, 0.0143, 0.2795], ["O", 0.1481, 0.3977, 0.1537], ["O", 0.0577, 0.0459, 0.8643], ["O", 0.5715, 0.1577, 0.1282], ["Si", 0.2089, 0.1942, 0.7006], ["O", 0.3862, 0.0156, 0.9227], ["O", 0.9255, 0.2416, 0.904], ["Si", 0.496, 0.5202, 0.1406], ["Si", 0.4465, 0.8902, 0.2193], ["O", 0.5269, 0.5923, 0.5311], ["O", 0.1163, 0.5579, 0.3209], ["O", 0.3809, 0.6795, 0.9165], ["O", 0.3764, 0.2415, 0.2359], ["O", 0.5352, 0.8121, 0.2947]]}, "structure_after_r2scan": {"lattice_angstrom": [[11.138, 0.075, 0.21], [0.075, 11.235, -0.094], [0.21, -0.094, 11.782]], "sites_fractional": [["O", 0.9151, 0.2031, 0.4473], ["O", 0.1425, 0.2513, 0.8252], ["O", 0.8613, 0.7687, 0.1826], ["O", 0.3276, 0.6672, 0.3746], ["Sc", 0.731, 0.8155, 0.2847], ["Sc", 0.1498, 0.8771, 0.2482], ["Sc", 0.5728, 0.6886, 0.9304], ["Si", 0.9674, 0.6912, 0.1257], ["O", 0.383, 0.4366, 0.8806], ["O", 0.1271, 0.0897, 0.6544], ["N", 0.1846, 0.5435, 0.9369], ["Si", 0.5797, 0.8833, 0.7073], ["O", 0.8897, 0.7107, 0.52], ["O", 0.052, 0.9636, 0.1093], ["O", 0.3269, 0.8254, 0.165], ["Si", 0.0486, 0.1794, 0.9086], ["Sc", 0.0153, 0.5755, 0.8849], ["O", 0.2177, 0.0874, 0.1904], ["N", 0.9818, 0.1401, 0.2506], ["Sc", 0.9602, 0.0101, 0.7136], ["O", 0.1909, 0.9744, 0.3885], ["Sc", 0.5433, 0.3693, 0.905], ["O", 0.0409, 0.8033, 0.3619], ["Sc", 0.2576, 0.397, 0.0256], ["O", 0.9683, 0.3798, 0.3067], ["O", 0.15, 0.6504, 0.5315], ["Sc", 0.2933, 0.1153, 0.3581], ["O", 0.1453, 0.2581, 0.4026], ["O", 0.519, 0.7889, 0.7923], ["O", 0.9617, 0.5534, 0.1624], ["O", 0.954, 0.4045, 0.7384], ["O", 0.6273, 0.5357, 0.8588], ["O", 0.7266, 0.0275, 0.9932], ["Sc", 0.1874, 0.9482, 0.5511], ["O", 0.2193, 0.3014, 0.6134], ["O", 0.5292, 0.9434, 0.0993], ["N", 0.2988, 0.576, 0.7042], ["O", 0.7175, 0.2981, 0.5739], ["O", 0.1068, 0.7313, 0.1477], ["Si", 0.0514, 0.471, 0.2331], ["Si", 0.7447, 0.9244, 0.8931], ["Si", 0.6116, 0.2438, 0.4972], ["O", 0.1984, 0.8211, 0.929], ["Si", 0.217, 0.5911, 0.4157], ["O", 0.8336, 0.9123, 0.4056], ["N", 0.5636, 0.1364, 0.5862], ["O", 0.3521, 0.2229, 0.9808], ["O", 0.7003, 0.8016, 0.9408], ["Si", 0.6759, 0.4752, 0.7365], ["O", 0.8844, 0.4731, 0.9399], ["Si", 0.4296, 0.086, 0.6238], ["Sc", 0.6812, 0.1711, 0.7202], ["Si", 0.3091, 0.5571, 0.846], ["O", 0.5135, 0.4908, 0.2662], ["O", 0.668, 0.2001, 0.37], ["O", 0.0917, 0.1887, 0.037], ["O", 0.2644, 0.4591, 0.4678], ["Si", 0.0056, 0.2479, 0.3463], ["Sc", 0.9509, 0.5679, 0.612], ["O", 0.3422, 0.533, 0.1124], ["Si", 0.6462, 0.0345, 0.1115], ["Si", 0.0809, 0.1015, 0.1458], ["O", 0.5434, 0.193, 0.8536], ["Sc", 0.7003, 0.6716, 0.5425], ["O", 0.9657, 0.713, 0.9874], ["O", 0.6913, 0.6755, 0.3753], ["O", 0.7245, 0.9957, 0.2185], ["Si", 0.1616, 0.3616, 0.5045], ["O", 0.6644, 0.9744, 0.7835], ["N", 0.857, 0.145, 0.6911], ["O", 0.6551, 0.831, 0.6022], ["Si", 0.8757, 0.3667, 0.851], ["Sc", 0.5438, 0.3034, 0.2679], ["O", 0.7343, 0.349, 0.8054], ["O", 0.2317, 0.8151, 0.6748], ["Sc", 0.4334, 0.4702, 0.5853], ["O", 0.0304, 0.4174, 0.5309], ["O", 0.5492, 0.4164, 0.6997], ["O", 0.4528, 0.9517, 0.6763], ["Sc", 0.3952, 0.1231, 0.124], ["Sc", 0.342, 0.852, 0.8249], ["Si", 0.9436, 0.8318, 0.4621], ["Sc", 0.819, 0.083, 0.342], ["Sc", 0.5115, 0.6444, 0.3612], ["Sc", 0.2577, 0.6914, 0.0496], ["O", 0.3338, 0.0718, 0.5242], ["O", 0.882, 0.91, 0.8451], ["O", 0.0587, 0.6512, 0.729], ["Si", 0.1924, 0.6738, 0.664], ["Sc", 0.0349, 0.8843, 0.956], ["O", 0.5486, 0.6379, 0.091], ["O", 0.5077, 0.3379, 0.4592], ["Si", 0.4056, 0.1413, 0.8707], ["N", 0.7719, 0.5456, 0.6521], ["N", 0.3482, 0.1555, 0.737], ["O", 0.0047, 0.9099, 0.5645], ["O", 0.5344, 0.3935, 0.0738], ["Sc", 0.8908, 0.2891, 0.5999], ["O", 0.4149, 0.0104, 0.2741], ["O", 0.1426, 0.3951, 0.1532], ["O", 0.055, 0.0425, 0.8681], ["O", 0.5804, 0.1627, 0.135], ["Si", 0.2066, 0.1968, 0.7079], ["O", 0.3898, 0.0051, 0.9101], ["O", 0.9174, 0.2421, 0.9062], ["Si", 0.486, 0.5186, 0.1328], ["Si", 0.4493, 0.8865, 0.2083], ["O", 0.5257, 0.5987, 0.5244], ["O", 0.1199, 0.5536, 0.3256], ["O", 0.3784, 0.6739, 0.9076], ["O", 0.3853, 0.2409, 0.2526], ["O", 0.5377, 0.8067, 0.2804]]}, "run_times": ["r²SCAN and HSE06 on the channel's crystal in our DFT code (4 atoms): 11 s on 16 vCPUs (Intel Xeon).", "melt, quench and vibrations of the glass with PET-MAD, 6 runs (112 atoms): 2,454 to 2,756 s each on 4 vCPUs (AMD EPYC).", "r²SCAN relaxation of the glass in our DFT code, 6 runs (112 atoms): 258 to 457 s each on 16 vCPUs (Intel Xeon).", "levels of the glass in our DFT code, once with HSE06 and twice with dielectric-dependent PBE0, 6 runs (112 atoms): 338 to 766 s each on 16 vCPUs (Intel Xeon).", "melt and quench of the insulator on the channel with PET-MAD, 10 runs (294 atoms): 1,019 to 3,264 s each on 16 vCPUs (AMD EPYC, Intel Xeon).", "r²SCAN relaxation of the stack in our DFT code, 10 runs (384 atoms): 346 to 936 s each on 16 vCPUs (Intel Xeon)."]}